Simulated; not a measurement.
{"formula": "IrPt4Cu3", "space_group": "I4/mmm", "property": "electric field gradients and quadrupole couplings", "method": {"name": "r²SCAN", "program": "dft", "known_error": "These runs use's own PAW data, which differ from the ground state's."}, "notes": ["The gradients are for atoms at rest. Vzz is the tensor's principal value of largest size. A coupling is the size of eQVzz/h, for the isotope's tabulated quadrupole moment Q (Stone, IAEA, INDC(NDS)-0833, 2021). A site's number counts its element's sites in the structure's order.", "Spin–orbit coupling is left out, which can move the gradients at and beside Ir and Pt. In our tests it moved some heavy elements' by next to nothing, and Bi's in Bi₂Se₃ by over half.", "At Pt, Cu1 and Cu2, a coarser mesh of k-points may change the gradient by up to a quarter, or by 0.04 × 10²¹ V/m² where it is small.", "We haven't compared a gradient at Pt with measurement, so the known error doesn't cover it."], "caution": "Some of these results are doubtful; see the notes after them.", "values": {"sites": {"Ir": {"Vzz_1e21_V_per_m2": -2.01, "asymmetry": 0.0, "Vzz_axis": "along c", "isotope": "191Ir", "quadrupole_coupling_size_MHz": 39.7, "highest_NQR_line_MHz": 19.9}, "Pt": {"Vzz_1e21_V_per_m2": 5.24, "asymmetry": 0.58}, "Cu1": {"Vzz_1e21_V_per_m2": -0.52, "asymmetry": 0.0, "isotope": "63Cu", "quadrupole_coupling_size_MHz": 2.77, "highest_NQR_line_MHz": 1.39}, "Cu2": {"Vzz_1e21_V_per_m2": -0.9, "asymmetry": 0.0, "isotope": "63Cu", "quadrupole_coupling_size_MHz": 4.8, "highest_NQR_line_MHz": 2.4}}}, "structure": {"cell": {"a": 3.843, "c": 14.961}, "sites": [["Ir", "2a", 0, 0, 0], ["Pt", "8g", 0, 0.5, 0.1264], ["Cu", "2b", 0, 0, 0.5], ["Cu", "4e", 0, 0, 0.2503]], "relaxed_in": "r²SCAN", "starting_structure": "a calculated one from the Alexandria database"}, "ground_state": {"method": "r²SCAN", "program": "dft", "energy_above_hull_meV_per_atom": 50, "magnetic_order": "none"}, "notes_on_the_results": {"notes": ["At Ir, a coarser mesh of k-points changes the gradient by 7%.", "By Löwdin's projections in the DFT code, Ir's d orbitals hold 7.98 electrons, and dxy + dx²−y² − (dxz + dyz)/2 − dz² is +0.17, with z along the axis of Vzz. These counts move charge from anions to cations, so they compare only between sites with like neighbours, and to about 0.03 electron. A positive imbalance makes Vzz more positive, but uneven p orbitals, which aren't counted, often outweigh it.", "The gradient at Pt is what is left of large parts that cancel.", "The gradient at Ir is less sure than the known error says."]}, "run_times": {"this_property": ["r²SCAN single point with electric field gradients (8 atoms, 3,888 k-points): 52 s on 4 vCPUs (Intel Xeon).", "r²SCAN single point with electric field gradients on a coarser k-mesh as a check (8 atoms, 1,728 k-points): 27 s on 4 vCPUs (Intel Xeon).", "r²SCAN single point (8 atoms, 800 k-points): 16 s on 4 vCPUs (AMD EPYC).", "Together these used 6.3 vCPU-minutes."]}}